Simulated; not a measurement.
{"formula": "V2MoO8", "space_group": "C2/m", "property": "band gap", "method": {"name": "HSE06, without phonons or spin–orbit coupling, but for the values that name the coupling", "program": "dft"}, "notes": ["Coordinates of k are in the reciprocal axes of the conventional cell.", "The remaining notes are on the crystal's structure and ground state.", "A real form can lie above another if it is made at high pressure or temperature. DFT can also misrank two forms, as r²SCAN puts rutile above anatase, and hcp Co above bcc."], "structure": {"cell": {"a": 19.188, "b": 3.71, "c": 3.857, "beta": 90.21}, "sites": [["V", "4i", 0.1896, 0, 0.091], ["Mo", "2a", 0, 0, 0], ["O", "2b", 0, 0.5, 0], ["O", "2c", 0, 0, 0.5], ["O", "4i", 0.0987, 0, 0.0045], ["O", "4i", 0.189, 0, 0.5026], ["O", "4i", 0.2913, 0, 0.9935]], "relaxed_in": "r²SCAN", "starting_structure": "a calculated one from the Materials Project"}, "values": {"band_gap_eV": 0.83, "gap_type": "indirect", "valence_top_at": "zone-boundary point k = (0.5, 0.5, −0.5)", "conduction_bottom_at": "zone-boundary point k = (1, 0, 0)", "least_direct_gap_eV": 1.81, "least_direct_gap_at": "zone-boundary point k = (1, 0, 0)", "band_gap_with_spin_orbit_eV": 0.83}, "ground_state": {"method": "r²SCAN", "program": "dft", "energy_above_hull_meV_per_atom": 72, "band_gap_eV": 0.11, "magnetic_order": "none"}, "notes_on_the_results": {"notes": ["Spin–orbit coupling doesn't change the gap in r²SCAN on this structure, and so is taken not to change HSE06's.", "The remaining notes are on the crystal's structure and ground state.", "Another structure of this formula, one from the Materials Project in space group Cm, lies 48 meV per atom below the crystal."], "on_the_method": {"known_error": "In our tests on 27 semiconductors to which it gave under 1 eV, HSE06 missed the measured gap by 0.2 eV on average."}}, "run_times": {"this_property": ["HSE06 single point with band energies (11 atoms, 100 k-points, bands at 1 k-point): 50 s on 16 vCPUs (AMD EPYC).", "HSE06 single point (11 atoms, 100 k-points): 44 s on 16 vCPUs (AMD EPYC).", "r²SCAN+SOC single point with band energies (11 atoms, 100 k-points, with a search for the band edges): 2.3 min on 16 vCPUs (AMD EPYC).", "Together these used 61 vCPU-minutes.", "Of these, the runs added for a study of the band edges with spin–orbit coupling used 36 vCPU-minutes."]}}